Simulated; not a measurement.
{"material": "amorphous Ge₄₂S₃₅Se₂₃", "family": "infrared chalcogenide glasses", "design": {"base": "Ge", "second": "Se", "second_percent": 23, "third": "S", "third_percent": 35, "fourth": null, "fourth_percent": 0}, "nominal_atomic_percent": {"Ge": 42.0, "S": 35.0, "Se": 23.0}, "method": "A learned potential (a NEP) cooled 6 melts of about 100 atoms (starting temperature 1200 K) at 0.7 K/ps, under 0.3 GPa, and another, PET-MAD, annealed them. r²SCAN+rVV10 then relaxed each glass's atoms and volume at 0 K. The melts were cooled under a load, which was chosen to bring six trial glasses near their measured densities. So fast a quench leaves more disorder than a real glass has, and the composition may really crystallise or unmix. VASP then calculated the cells in r²SCAN+rVV10 at one k-point, without spin. A cell counts as relaxed if no force is over 0.15 eV/Å. A learned potential proposes how the ions follow a strain or a field, and directions in which it slides are pinned. That can leave one cell's modulus a fifth too high. The moduli are Voigt's averages, an upper bound. Neighbours are counted within 0.4 Å of the sum of their covalent radii but not across four-membered rings, and their means are over the atoms. The mean bond length averages each kind of bond's median. The formation energy is from the elements' crystals and molecules, whose runs had their own cutoff and k-meshes, with no correction. The electrons' responses are plain r²SCAN's. The spectrum is of independent electrons on a finer mesh, with the empty bands raised by HSE06's shift. Tauc's line is fitted where α is 100,000 to 400,000 per cm. The index is at 1550 nm, from that spectrum alone. The index leaves out the defects' absorption, below the Tauc gap or under 0.25 eV in r²SCAN. A nearly gapless cell's index can be a fifth from the others'.", "check_against_measurements": {"summary": "Against measurements on chalcogenide films and glasses, this method's mean error, and its root-mean-square error in a change, were: density 3% low and 4% (32 cases, and 1 with no value); Young's modulus 14% low and 20% (32 cases); index 7% high and 11% (18 cases); dielectric constant κ 4% high and 24% (8 cases, and 2 with no value); Tauc gap 22% low and 29% (27 cases). Over amorphous materials of all sorts, they were 1% high and 2% for 50 bond lengths, and 1% high and 13% for 53 coordination numbers. Between like materials the Tauc gap did no better than predicting no change. There were too few cases to judge dielectric constant κ. No formation energy or thermal conductivity was compared.", "properties": {"density": {"bar": "met", "least_change_taken_as_resolved": "10%"}, "Young's modulus": {"bar": "missed, with an error in a change of 20%, against a bar of 13% and 44% for predicting no change", "least_change_taken_as_resolved": "22%"}, "refractive index": {"bar": "missed, with an error in a change of 11%, against a bar of 3.5% and 22% for predicting no change", "least_change_taken_as_resolved": "13%"}, "mean bond length": {"bar": "missed, with an error in a change of 2.7% among films, against a bar of 2% and 22% for predicting no change", "least_change_taken_as_resolved": "4%"}, "mean coordination number": {"bar": "missed, with an error in a change of 13% (15% among films), against a bar of 10% and 69% for predicting no change", "least_change_taken_as_resolved": "17%"}}, "failed": {"Tauc gap, between like materials": "an error in a change of 29%, against a bar of 9% and 24% for predicting no change"}}, "remarks": ["Tauc's line is fitted to the cells' mean r²SCAN spectrum of independent electrons, raised by that much, where α is 100,000 to 400,000 cm⁻¹."], "density_g_per_cm3": {"mean": 3.833, "standard_error": 0.035, "cells": 6}, "youngs_modulus_gpa": {"mean": 25.183, "standard_error": 1.326, "cells": 6}, "refractive_index": {"mean": 2.716, "standard_error": 0.05, "cells": 4}, "static_dielectric_constant": {"mean": 13.041, "standard_error": 1.029, "cells": 3}, "tauc_gap_ev": {"mean": 1.437, "standard_error": 0.112, "cells": 4}, "mean_coordination": {"mean": 2.817, "standard_error": 0.012, "cells": 6}, "mean_bond_length_angstrom": {"mean": 2.346, "standard_error": 0.002, "cells": 6}, "formation_energy_ev_per_atom": {"mean": -0.206, "standard_error": 0.004, "cells": 6}, "reuss_lower_bound_on_youngs_modulus_gpa": 22.678, "neighbours": {"Ge": {"Ge": {"number": 0.484, "median_distance_angstrom": 2.564}, "S": {"number": 1.873, "median_distance_angstrom": 2.272}, "Se": {"number": 1.238, "median_distance_angstrom": 2.415}}, "S": {"Ge": {"number": 2.248, "median_distance_angstrom": 2.272}}, "Se": {"Ge": {"number": 2.261, "median_distance_angstrom": 2.415}}}, "spectrum": {"note": "Near and below the gap it includes the defect states that so fast a quench leaves.", "photon_energy_ev": [0.4, 0.9, 1.4, 1.9, 2.4, 2.9, 3.4, 3.9, 4.4], "epsilon_2": [0.0, 0.759, 0.629, 1.492, 2.72, 4.174, 5.45, 6.789, 8.019]}, "notes_on_the_results": {"remarks": ["Cell 4 gave no response to a field. Its ε∞ was very uneven or far too large, as a level in the gap can make it, and is left out.", "HSE06's highest filled and lowest empty levels at Γ, which may be a defect's, lie 1.99, 1.68, 1.05, 0.60 eV apart in the cells. It puts the six levels on each side of the gap 0.47 eV further apart, on average, than r²SCAN does.", "The cells' own indices are 2.567, 2.729, 2.774, 2.788, and those cells' mean density is 3.837 g/cm³."]}, "run_times": ["melt and quench on a learned NEP in LAMMPS, and an anneal on PET-MAD-S 1.6, 6 runs (100 atoms): 811 to 1,187 s each on 4 vCPUs (AMD EPYC, Intel Xeon).", "r²SCAN+rVV10 relaxation in VASP, 6 runs (100 atoms): 498 to 3,436 s each on 16 vCPUs (AMD EPYC, Intel Xeon).", "r²SCAN response to a field in VASP, 4 runs (100 atoms): 1,685 to 3,660 s each on 16 vCPUs (AMD EPYC).", "r²SCAN+rVV10 force constants in VASP, 4 runs (100 atoms): 499 to 852 s each on 16 vCPUs (AMD EPYC).", "r²SCAN+rVV10 elastic constants in VASP, 6 runs (100 atoms): 751 to 1,366 s each on 16 vCPUs (AMD EPYC, Intel Xeon).", "HSE06 levels in VASP, 4 runs (100 atoms): 192 to 234 s each on 16 vCPUs (AMD EPYC).", "r²SCAN optical spectrum in VASP, 4 runs (100 atoms): 393 to 690 s each on 16 vCPUs (AMD EPYC, Intel Xeon)."]}